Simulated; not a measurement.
{"formula": "Co2CrTe6", "space_group": "R3", "property": "Bader charges", "method": {"name": "r²SCAN, with Bader's analysis of the density", "program": "our DFT code", "known_error": "In our tests on over 100 crystals, our DFT code's and VASP's mean charges of an element differed by 0.01 e in the median, and by about 0.3 e at most, in perchlorates, where our DFT code's match a calculation with all the electrons."}, "notes": ["A Bader charge is not an oxidation state: in a salt it's usually smaller, and in an alloy it also counts how the atoms share the space.", "Our own script averages the atoms' charges, and gives any maximum of the density on a bond between two like atoms of a non-metal or metalloid to those atoms.", "Electrons between the atoms, as in an electride, count as an atom's unless the density has a maximum there.", "The values leave out spin–orbit coupling.", "The remaining notes are on the crystal's structure and ground state.", "r²SCAN can give a metal moments that are too large, or that the real one lacks, and can choose the wrong order."], "structure": {"cell": {"a": 6.685, "c": 16.272}, "sites": [["Co", "3a", 0, 0, 0], ["Co", "3a", 0, 0, 0.1764], ["Cr", "3a", 0, 0, 0.5005], ["Te", "9b", 0.0083, 0.3458, 0.9257], ["Te", "9b", 0.0002, 0.646, 0.4223]], "relaxed_in": "r²SCAN", "starting_structure": "a calculated one from the Alexandria database"}, "values": {"mean_charges_e": {"Co": 0.18, "Cr": 0.91, "Te": -0.21}, "mean_basin_volumes_Å3": {"Co": 12.1, "Cr": 12.2, "Te": 28.9}}, "ground_state": {"method": "r²SCAN", "program": "our DFT code", "energy_above_hull_meV_per_atom": 140, "magnetic_order": "antiferromagnetic"}, "run_times": {"this_property": ["Our DFT code, r²SCAN single point with Bader charges (18 atoms, 256 k-points, spin-polarised): 3.3 min on 16 vCPUs (Intel Xeon)."]}}